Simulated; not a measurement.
{"step": "CH3CH(CH3)O* → CH3CHCH3* + O*", "face": "Al₃Ti(110)", "about": "Part of a network of reactions for the thermal atomic layer deposition of Al3Ti on itself. The slab was cut from the crystal at rev-vdW-DF2's lattice (a = 3.833, c = 8.610 Å), and is 8.1 Å thick, with its lowest 57% of atoms held and Al outermost. In rev-vdW-DF2 it had the lowest surface energy of 23 endings of 9 low-index faces that aren't polar, each in its smallest cell, at chemical potentials midway between those of the film's equilibria with its two neighbouring solids. In rev-vdW-DF2's tests of this slab with Cl, CO and an adatom, a finer k-mesh than the energies' moved an energy of adsorption by up to 0.03 eV (1.9%), a wider cell (where the site was the same) by 0.007 eV (0.5%), and more held layers by 0.07 eV (4.5%), where the percentages are of those energies' mean size.", "method": "Plane-wave PAW DFT in our DFT code. rev-vdW-DF2 made the structures and vibrations, from starts that learned potentials proposed, and r²SCAN+rVV10, optB88-vdW and RPBE are single points on those structures. optB88-vdW is close kin to rev-vdW-DF2, so their agreement shows little, and RPBE has no dispersion, so it binds large fragments too weakly. A star marks what is adsorbed. Each fragment is alone in its cell on a clean face, where a film that grows is crowded and rough. Energies are electronic, with no zero-point energy unless they say so. The slab is Al66Ti18, with its lowest 48 atoms held, in a cell of 1.40 nm² by 25 Å, with a dipole correction. Its k-mesh is 2×2 shifted for structures and 3×3 shifted for energies, which are extrapolated from a Gaussian smearing of 0.2 eV. Each energy had a search for lower electronic states. rev-vdW-DF2's also tested for a magnet, and the other methods have spin only where it found one. Wavenumbers are with the slab held still, so by the reduced mass the stretch of a bond to one of its atoms is too low, by up to about half where that atom is much the lighter. Reactants and products are each at their lowest found, and apart, from runs that aren't among those timed here. Atoms count as bonded within 1.22 times the sum of their covalent radii plus 0.1 Å, and hollows of different stacking aren't told apart.", "search": "The learned potential PET-MAD began 18 scans and 40 guesses with the bonds half made, and refined the lowest, which it also tried at 24 other places. Another learned potential climbed from 32 copies of the lowest tops. DFT tried 4 of the lowest paths, and a lower one may exist. Moves between sites and conformers are taken to be faster than the step. One calculator jumped between all these structures, which is the likely cause of any warning on its trajectory's energy.", "known_errors": ["Against 15 barriers of small molecules on Ru, Rh, Ir and NiAl, derived from measurements (three are those of functionals that match molecular beams, one of them RPBE), the mean absolute error was 0.41 eV (46% of the mean size) in rev-vdW-DF2, 0.50 (55%) in r²SCAN+rVV10, 0.35 (39%) in optB88-vdW and 0.16 (18%) in RPBE. On average rev-vdW-DF2 put the 7 from the gas 0.56 eV (77%) too low, the 5 splittings on the surface 0.29 eV (31%) too low and the 3 recombinations 0.28 eV (22%) too high. In rev-vdW-DF2, 29 differences between them of over 0.2 eV (0.87 on average) were 58% off, and 86% had the right sign. So rev-vdW-DF2 missed our pass mark (0.2 eV and 25%, with differences under 50% off and 85% right in sign). RPBE met it. Trends between faces are barely tested. No measured case had a halogen, a precursor or a large ligand, or was on Mo or a silicide.", "A random 162 steps were searched again on PET-MAD alone, about three times as hard and from another seed. In rev-vdW-DF2 its top was over 0.1 eV lower (about 14% of a typical barrier) in 24, and that much higher in 11. Only 10 of the lower ones were converged saddles that lead to the products, and those were at most 0.5 eV lower.", "As a test of the program alone, VASP made r²SCAN+rVV10 single points on the same structures for 1099 steps of smaller fragments without spin. Its barriers differed from our DFT code's by a mean 0.004 eV (0.6% of their mean size), and by at most 0.03."], "outcome": "The top is a saddle that was converged on DFT's forces, with a negative curvature along its mode. DFT relaxations from its two sides gave the structures before and after it. Those could stop at 0.05 eV/Å, so either may be a shelf and no true minimum.", "top_above_the_reactants_eV": {"rev-vdW-DF2": 0.72, "r²SCAN+rVV10": 0.82, "optB88-vdW": 0.66, "RPBE": 0.93, "range": "0.27 eV, 35% of their mean size (0.16 eV without RPBE)"}, "reaction_energy_eV": {"rev-vdW-DF2": -0.67, "r²SCAN+rVV10": -0.62, "optB88-vdW": -0.78, "RPBE": -0.55, "range": "0.23 eV, 35% of their mean size (0.16 eV without RPBE)", "signs": "agree"}, "rates": {"about": "By transition-state theory, at kT/h over the highest in free energy of the top and the two sides, with no tunnelling, diffusion or count of equivalent paths. Where two fragments meet, a constant is per site, and is to be multiplied by both coverages. The adsorbate's atoms vibrate harmonically on a rigid slab, with imaginary modes and those under 50 cm⁻¹ raised to that, which understates the entropy of what is loosely bound.", "°C": [200, 300, 400], "forward": {"rev-vdW-DF2_zero_point_change_to_the_top_eV": -0.13, "rev-vdW-DF2_prefactor_over_the_top_at_300_°C_per_s": "1.4e+13", "log10_rate_constant_per_s": {"rev-vdW-DF2": [6.8, 8.0, 8.8], "r²SCAN+rVV10": [5.7, 7.1, 8.0], "optB88-vdW": [7.4, 8.5, 9.3], "RPBE": [4.5, 6.1, 7.2], "range": [2.9, 2.4, 2.1], "range_without_RPBE": [1.7, 1.4, 1.3]}}, "backward": {"rev-vdW-DF2_zero_point_change_to_the_top_eV": -0.06, "rev-vdW-DF2_prefactor_over_the_top_at_300_°C_per_s": "1.0e+13", "log10_rate_constant_per_s": {"rev-vdW-DF2": [-1.1, 1.4, 3.1], "r²SCAN+rVV10": [-1.8, 0.8, 2.7], "optB88-vdW": [-1.7, 0.9, 2.7], "RPBE": [-2.2, 0.5, 2.4], "range": [1.1, 0.9, 0.7], "range_without_RPBE": [0.7, 0.6, 0.4]}}}, "in_rev-vdW-DF2": {"apart": {"CH3CH(CH3)O*": "O to 2 Al", "CH3CHCH3*": "C to 1 Al", "O*": "O to 2 Al and 1 Ti"}, "along_the_path": {"before": {"eV_against_the_top_on_the_structures_mesh": -0.71, "parting_C5–O11_Å": 1.47, "bonded": "O to 2 Al"}, "top": {"eV_against_the_top_on_the_structures_mesh": 0.0, "parting_C5–O11_Å": 2.17, "bonded": "O to 2 Al and 1 Ti"}, "after": {"eV_against_the_top_on_the_structures_mesh": -0.09, "parting_C5–O11_Å": 2.88, "bonded": "O to 2 Al and 1 Ti"}}, "at_the_top": {"bonds_to_the_slab_Å": {"O11–Al(s)": [1.82, 1.82], "O11–Ti(s)": [2.27]}, "own_bonds_Å": {"C1–C5": 1.47, "C5–C7": 1.47}, "bader_charge_e": -1.34, "bader_charges_e": {"C1": 0.0, "C5": 0.06, "C7": 0.0, "O11": -1.56}, "work_function_eV": {"clean": 4.3, "with_it": 3.72}, "d_band_centre_of_the_bonded_atoms_when_clean_eV": 1.23, "largest_move_of_a_slab_atom_Å": 0.16, "wavenumbers_cm-1": "197i 41 65 85 161 173 196 201 275 387 448 554 738 893 908 909 1019 1132 1137 1301 1325 1375 1379 1394 1406 1433 2691 2712 2916 2920 3013 3015 3087", "structure_Å": "C1 0.00 0.00 2.88; H2 0.03 0.64 3.78; H3 0.88 -0.65 2.87; H4 0.09 0.72 2.02; C5 -1.27 -0.73 2.78; H6 -1.29 -1.80 2.94; C7 -2.53 0.03 2.86; H8 -2.59 0.74 2.00; H9 -2.55 0.68 3.76; H10 -3.43 -0.60 2.85; O11 -1.27 -1.18 0.65; Ti(s) -1.27 0.20 -1.15; Al(s) -2.76 -1.98 -0.02; Al(s) 0.22 -1.98 -0.02"}}, "run_times": ["a search for a fragment's poses with the learned potential PET-MAD (95 atoms): 500 s on 16 vCPUs (AMD EPYC).", "a search for a step's saddles with the learned potential PET-MAD (95 atoms): 1,069 s on 16 vCPUs (AMD EPYC).", "rev-vdW-DF2 search for a saddle and its ends in our DFT code, with the learned potential PET-MAD choosing the steps, 2 runs (95 atoms): 641 to 1,184 s each on 16 vCPUs (Intel Xeon).", "rev-vdW-DF2 relaxation of a slab in our DFT code (84 atoms): 22 s on 16 vCPUs (AMD EPYC).", "rev-vdW-DF2 single point on a slab in our DFT code, with a search for lower electronic states, 3 runs (84 to 95 atoms): 16 to 228 s each on 16 vCPUs (AMD EPYC).", "r²SCAN+rVV10 single point on a slab in our DFT code, with a search for lower electronic states, 2 runs (84 to 95 atoms): 87 to 119 s each on 16 vCPUs (AMD EPYC).", "optB88-vdW single point on a slab in our DFT code, with a search for lower electronic states, 2 runs (84 to 95 atoms): 23 to 43 s each on 16 vCPUs (AMD EPYC).", "RPBE single point on a slab in our DFT code, with a search for lower electronic states, 2 runs (84 to 95 atoms): 21 to 45 s each on 16 vCPUs (AMD EPYC, Intel Xeon).", "searches for saddles and their ends with a learned potential, and not DFT (95 atoms): 8 s on one shared H100.", "rev-vdW-DF2 force constants of an adsorbate by finite differences in our DFT code, 2 runs (95 atoms): 370 to 417 s each on 16 vCPUs (AMD EPYC)."]}